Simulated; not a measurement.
{"formula": "ScCoIn", "space_group": "Pnma", "property": "relaxed structure and formation energy", "method": {"name": "r²SCAN", "program": "dft", "known_error": "On magnetic metals in our tests, it missed measured formation enthalpies by 0.08 eV per atom and volumes by 2% on average. Its competing phases and elements may have used any of our builds. Put on one zero, their energies agreed within 0.13 meV per atom in nine of ten, but about one magnetic run in fifty ended in another state."}, "notes": ["The hull is built from a list of measured and predicted phases of these elements, in the same method. Most of those were relaxed by a learned potential and then loosely by DFT, which in a few left the potential's cell as it was.", "In our tests the cohesive energies of 22 transition metals missed by 0.4 eV per atom on average, and a compound carries its elements' errors in proportion.", "The states at the Fermi level are averaged over about 0.1 eV.", "The formation energy is relative to hcp Sc (ferromagnetic in r²SCAN, unlike the real metal; the moments lower that metal by about 40 meV per Sc atom), ferromagnetic fcc Co (lower in r²SCAN than its usual form) and tetragonal In.", "Our list of phases has no other structure of this formula, so none was compared.", "r²SCAN puts the magnetic metals Cr, Fe and Co too low in energy beside many of their compounds, so one that has been made can seem unstable, most of all where that element is among its competing phases. In our tests, the formation energies of CoSb, Co₂P, Zr₂Co, HfCo₂, FeGe, FeSi and Cr₃Si lay about 0.1 to 0.2 eV per atom above measured ones, but those of Pt's alloys with Cr or Fe (CrPt₃, FePt, FePt₃ and Fe₃Pt) lay about as far below.", "r²SCAN can give a metal moments that are too large, or that the real one lacks, and can choose the wrong order."], "caution": "Some of these results are doubtful; see the notes after them.", "structure": {"cell": {"a": 6.958, "b": 3.58, "c": 8.797}, "sites": [["Sc", "4c", 0.0116, 0.25, 0.1792], ["Co", "4c", 0.2731, 0.25, 0.8359], ["In", "4c", 0.1662, 0.25, 0.552]], "relaxed_in": "r²SCAN", "before_relaxation": {"source": "a guess, made by putting other elements into a known structure and scaling its cell", "space_group": "Pnma", "cell": {"a": 6.635, "b": 3.971, "c": 8.153}, "sites": [["Sc", "4c", 0.0384, 0.25, 0.1751], ["Co", "4c", 0.2459, 0.25, 0.8654], ["In", "4c", 0.1422, 0.25, 0.559]]}}, "values": {"formation_energy_eV_per_atom": -0.267, "energy_above_hull_meV_per_atom": 111, "cohesive_energy_eV_per_atom": 3.98, "band_gap_eV": 0.0, "states_at_fermi_level_per_eV_per_atom": 0.36, "unenhanced_sommerfeld_coefficient_mJ_per_K2_per_mol_of_atoms": 0.84, "density_g_per_cm3": 6.63, "volume_Å3_per_atom": 18.26, "magnetic_order": "antiferromagnetic", "kind_of_order_is_decided_in_this_method": true, "net_moment_μB_per_formula_unit": 0.0, "dimensions_of_bonding": 3, "is_polar": false, "nearest_neighbours_Å": {"Co–In": 2.61, "Sc–Co": 2.67}, "neighbours": {"Sc": "4 Co (2 at 2.67 and 2 at 2.71 Å), 6 In at 3.08 to 3.45 Å and 6 Sc (2 at 3.58, 2 at 3.63 and 2 at 3.70 Å) [1 more Co at 3.53 Å]", "Co": "4 In (1 at 2.61, 2 at 2.65 and 1 at 2.91 Å) and 4 Sc (2 at 2.67 and 2 at 2.71 Å)", "In": "4 Co (1 at 2.61, 2 at 2.65 and 1 at 2.91 Å), 2 In at 3.06 Å and 5 Sc (2 at 3.08, 1 at 3.15 and 2 at 3.21 Å)"}, "shortest_distances_of_other_pairs_Å": {"Co–Co": 3.58}, "lowest_mixture_of_other_formulas": [{"formula": "Sc11Co4In9", "space_group": "Cmmm", "share_of_atoms": 0.421, "formation_energy_eV_per_atom": -0.494, "structure_is_from": "Alexandria"}, {"formula": "Sc4Co2In5", "space_group": "P2/m", "share_of_atoms": 0.386, "formation_energy_eV_per_atom": -0.44, "structure_is_from": "OQMD"}, {"formula": "Co", "share_of_atoms": 0.193}], "energy_above_that_mixture_meV_per_atom": 111}, "notes_on_the_results": {"notes": ["DFT reaches this structure both by itself and after a learned potential has taken the relaxation's first steps. No distortion of lower symmetry was looked for, except any that an order of spins or orbitals brings, so the crystal may be unstable against one.", "In its magnetic order, a distortion shifts atoms by up to 0.07 Å, which is averaged out in the structure that is given."]}, "run_times": {"relaxation_and_ground_state": ["The learned potential PET-OMat, first guess at the structure, which DFT may not use (12 atoms): 14 s on 4 vCPUs (AMD EPYC).", "r²SCAN single point, 3 runs (12 atoms): from 13 s (192 k-points, light settings) to 19 s (54 k-points, spin-polarised) on 4 vCPUs (AMD EPYC), summing to 47 s.", "r²SCAN single point, 23 runs (spin-polarised): from 9 s (12 atoms, 240 k-points, light settings) to 46 s (24 atoms, 210 k-points) on 16 vCPUs (AMD EPYC), summing to 8.1 min.", "r²SCAN relaxation, 5 runs (spin-polarised): from 9 s (12 atoms, 72 k-points, 2 steps) to 41 s (24 atoms, 84 k-points, 5 steps) on 16 vCPUs (AMD EPYC), summing to 1.9 min.", "r²SCAN single point with band energies (24 atoms, 210 k-points, bands at 124 k-points, spin-polarised): 2.1 min on 16 vCPUs (AMD EPYC).", "Together these used 3.3 vCPU-hours."]}}